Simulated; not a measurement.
{"formula": "ZrNiIn5", "space_group": "P4/mmm", "property": "relaxed structure and formation energy", "method": {"name": "r²SCAN", "program": "dft", "known_error": "On alloys and other crystals with few anions or none in our tests, it missed measured formation enthalpies by 0.05 eV per atom and volumes by 1.5% on average. Its competing phases and elements may have used any of our builds. Put on one zero, their energies agreed within 0.13 meV per atom in nine of ten, but about one magnetic run in fifty ended in another state."}, "notes": ["A learned potential took the relaxation's first steps, and DFT finished it. No distortion of lower symmetry was looked for, except any that an order of spins or orbitals brings, so the crystal may be unstable against one.", "The hull is built from a list of measured and predicted phases of these elements, in the same method. Most of those were relaxed by a learned potential and then loosely by DFT, which in a few left the potential's cell as it was.", "In our tests the cohesive energies of 22 transition metals missed by 0.4 eV per atom on average, and a compound carries its elements' errors in proportion.", "The states at the Fermi level are averaged over about 0.1 eV.", "A label such as In1 counts that element's sites, in the structure's order.", "The formation energy is relative to ω-Zr (lower in r²SCAN than its usual form), ferromagnetic fcc Ni and tetragonal In.", "Our list of phases has no other structure of this formula, so none was compared."], "values": {"formation_energy_eV_per_atom": -0.233, "energy_above_hull_meV_per_atom": 52, "cohesive_energy_eV_per_atom": 3.42, "band_gap_eV": 0.0, "states_at_fermi_level_per_eV_per_atom": 0.44, "unenhanced_sommerfeld_coefficient_mJ_per_K2_per_mol_of_atoms": 1.04, "density_g_per_cm3": 8.15, "volume_Å3_per_atom": 21.07, "magnetic_order": "none", "dimensions_of_bonding": 3, "is_polar": false, "nearest_neighbours_Å": {"Ni–In": 2.68, "In–In": 2.92, "Zr–In": 3.14}, "neighbours": {"Zr": "12 In (8 at 3.14 and 4 at 3.17 Å) [cuboctahedron]", "Ni": "8 In at 2.68 Å [cube]", "In1": "8 In at 3.14 Å and 4 Zr at 3.17 Å [cuboctahedron]", "In2": "2 Ni at 2.68 Å, 7 In (1 at 2.92, 2 at 3.14 and 4 at 3.17 Å) and 2 Zr at 3.14 Å"}, "shortest_distances_of_other_pairs_Å": {"Zr–Ni": 3.66}, "lowest_mixture_of_other_formulas": [{"formula": "ZrNi2In7", "space_group": "I4/mmm", "share_of_atoms": 0.571, "formation_energy_eV_per_atom": -0.263, "structure_is_from": "our own calculations"}, {"formula": "Zr2NiIn5", "space_group": "P4_2/mnm", "share_of_atoms": 0.229, "formation_energy_eV_per_atom": -0.398, "structure_is_from": "the Materials Project"}, {"formula": "ZrIn6", "space_group": "P6_3/mmc", "share_of_atoms": 0.2, "formation_energy_eV_per_atom": -0.219, "structure_is_from": "our own calculations"}], "energy_above_that_mixture_meV_per_atom": 52}, "structure": {"cell": {"a": 4.487, "c": 7.328}, "sites": [["Zr", "1a", 0, 0, 0], ["Ni", "1b", 0, 0, 0.5], ["In", "1c", 0.5, 0.5, 0], ["In", "4i", 0, 0.5, 0.3007]], "relaxed_in": "r²SCAN", "before_relaxation": {"source": "a calculated one from the Alexandria database", "space_group": "P4/mmm", "cell": {"a": 4.551, "c": 7.364}, "sites": [["Zr", "1a", 0, 0, 0], ["Ni", "1b", 0, 0, 0.5], ["In", "1c", 0.5, 0.5, 0], ["In", "4i", 0, 0.5, 0.2991]]}}, "notes_on_the_results": {"notes": ["No lower state came from starting with parallel or opposed spins."]}, "run_times": {"relaxation_and_ground_state": ["The learned potential PET-OMat, first guess at the structure, which DFT may not use (7 atoms): 8 s on 4 vCPUs (AMD EPYC).", "r²SCAN single point, 10 runs: from 6 s (7 atoms, 216 k-points, light settings) to 29 s (14 atoms, 108 k-points, spin-polarised, light settings) on 4 vCPUs, summing to 2.6 min.", "r²SCAN relaxation (7 atoms, 256 k-points, 5 steps): 11 s on 4 vCPUs (AMD EPYC).", "r²SCAN single point with band energies (7 atoms, 294 k-points, bands at 160 k-points): 15 s on 4 vCPUs (AMD EPYC).", "Together these used 13 vCPU-minutes."]}}